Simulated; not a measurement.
{"formula": "CsBa2Zn2F9", "space_group": "R3m", "property": "effective masses", "method": {"name": "r²SCAN without spin–orbit coupling or phonons, as the bare bands' conductivity masses, averaged over each edge's carriers at 300 K", "program": "The DFT code and BoltzTraP2 26.3.1", "known_error": "We have no test on bands as narrow as its holes', whose masses depend strongly on the functional, and whose real carriers often hop as small polarons, while in our tests the electrons' masses of 12 semiconductors were 8% off HSE06's."}, "notes": ["A carrier's mass is the harmonic mean over directions.", "The distance to the next band is the least at one k-point, among the states within 0.1 eV of the edge.", "Values are capped at 50 mₑ. A heavier mass is only rough, and the interpolation's noise can make it far too light.", "The remaining notes are on the crystal's structure and ground state.", "The gap of a halide in r²SCAN is typically 25 to 35% too narrow, by our tests."], "structure": {"cell": {"a": 5.901, "c": 21.1}, "sites": [["Cs", "3a", 0, 0, 0], ["Ba", "3a", 0, 0, 0.2162], ["Ba", "3a", 0, 0, 0.4242], ["Zn", "3a", 0, 0, 0.6111], ["Zn", "3a", 0, 0, 0.8245], ["F", "9b", 0.1592, 0.8408, 0.5455], ["F", "9b", 0.1615, 0.8385, 0.32], ["F", "9b", 0.1689, 0.8311, 0.7804]], "relaxed_in": "r²SCAN", "starting_structure": "a calculated one from the Materials Project"}, "values": {"electron_mass_mₑ": 0.51, "electron_masses_by_direction_mₑ": {"in the ab plane": 0.49, "along c": 0.56}, "electron_density_of_states_mass_mₑ": 0.5, "effective_density_of_conduction_states_at_300_K_per_cm3": 8.9e+18, "conduction_bottom_at": "Γ", "distance_to_the_next_conduction_band_eV": 1.49, "hole_mass_mₑ": 8.4, "hole_masses_by_direction_mₑ": {"in the ab plane": 5.6, "along c": "over 50"}, "hole_density_of_states_mass_mₑ": 29, "effective_density_of_valence_states_at_300_K_per_cm3": 3.9e+21, "valence_top_at": "Γ", "distance_to_the_next_valence_band_eV": 0.0}, "ground_state": {"method": "r²SCAN", "program": "dft", "energy_above_hull_meV_per_atom": 15, "magnetic_order": "none"}, "notes_on_the_results": {"notes": ["Holes, whose edge lies at Γ: 5.63 mₑ in the ab plane and 890 along c, with a harmonic mean of 8.42. Their density-of-states mass, with all bands and valleys, is 28.8 mₑ. Two bands meet at the edge, to within 5 meV."]}, "run_times": {"this_property": ["r²SCAN single point with band energies (14 atoms, 50 k-points, bands at 32 k-points): 22 s on 4 vCPUs (Intel Xeon).", "r²SCAN single point with band energies, 4 runs (14 atoms, 50 k-points): from 7 s (bands at 102 k-points) to 33 s (bands at 320 k-points) on 16 vCPUs, summing to 62 s.", "BoltzTraP2, band interpolation and Boltzmann transport (14 atoms, 3 bands, 307 irreducible k-points): 5 s on 4 vCPUs (AMD EPYC).", "Together these used 18 vCPU-minutes."]}}